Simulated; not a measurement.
{"property": "capture of carriers at a defect's level", "host": "α-Al₂O₃", "formula": "Al2O3", "space_group": "R-3c", "defect": "Hf on a site of Al next to Zr on a site of Al", "symbol": "Hf_Al–Zr_Al", "level": "(+1/0)", "series": ["Capture at the levels of Hf_Al–Zr_Al in α-Al₂O₃", "Capture at the (+1/0) level of Hf_Al in α-Al₂O₃, alone and with a neighbouring defect", "Capture at the (+1/0) level of Zr_Al in α-Al₂O₃, alone and with a neighbouring defect"], "method": "Every value is calculated by DFT, and not measured, in our plane-wave PAW DFT code. Each is under its method's name: the screened hybrid HSE06; DD-r²SCAN, which is r²SCAN with a share of 1/ε∞ = 0.322 of unscreened exact exchange; the middle-range hybrid HISS; or plain r²SCAN, whose gap is too narrow. The cell has 190 sites, on r²SCAN's lattice, with one mean-value k-point and smooth cutoffs centred on 510 eV (HSE06 and HISS) and 540 eV (DD-r²SCAN and r²SCAN). Each charge's start came from a search of many sites, shapes and spins in r²SCAN and HSE06, on an earlier build. HSE06 relaxed those starts. To find two states that a downhill path joins, one charge's structure is then given the other charge and relaxed. Each method relaxed both states at those spins, and followed each along the line through the minima, with closed shells kept unpolarised. Lower electronic states were searched for at both minima's structures, and not at the other points. The points take a looser SCF tolerance than the default, which moved a test's energy by under 0.2 meV. Where the carrier leaves its orbital on the defect, the difference of the two curves is extended as a straight line. Levels have Kumagai and Oba's correction (Phys. Rev. B 89, 195205), and count from that method's own band edges. The ions beyond the cell are added, as a second vibration that a point charge displaces, to the relaxation energies, Huang–Rhys factors, light, barriers and cross-sections. Cross-sections follow Alkauskas, Yan and Van de Walle (Phys. Rev. B 90, 075202), on each method's anharmonic curves. All take HSE06's electron–phonon coupling with the bands within 26 meV of the edge, uncorrected for the cell's charge, and a point charge's Sommerfeld factor at HSE06's harmonic mean mass. That analysis is by our own code. There is no spin–orbit coupling, dispersion term, vibrational entropy or narrowing of the gap by vibrations.", "lab_check": {"result": "This kind missed most of the marks that were set before it was compared with measurements. Only its levels passed. The figures are HSE06's, mostly for Si, Ge and GaN, and no gate oxide or silicon nitride was checked.", "levels": "Passed in HSE06 and DD-r²SCAN, and missed in the other two. 55 of 57 were found, and missed by 0.13 eV on average (10% of the gap), and by up to 0.67. DD-r²SCAN's missed by 0.13, HISS's by 0.18 and r²SCAN's by 0.28. Differences within a host missed by 0.14 eV, which is 90% of their mean size, though those over 0.2 eV had the right sign in 93% of pairs. The only three in oxides (Ga₂O₃ and ZnO) were all about 0.4 eV too shallow (34 to 71% of their depth). HSE06's gaps of GaN and AlN are 8% too narrow, and the other hybrids' 5 to 16% too wide. Oxides' gaps may be further off.", "relaxation_energies": "Missed. 20 were too large by 0.17 eV on average (53% of the measured mean), as an offset and not a factor, and the other hybrids' were larger still. In GaN about 0.07 eV of that comes from how the measured ones are defined. Changes within a host were good to 28%, and those over 0.1 eV had the right sign in 96% of pairs. Ten phonon energies were 37% too low, largely as they leave out the ions beyond the cell.", "light": "Missed. All 16 energies were too low, by 0.45 eV on average (17%; DD-r²SCAN's missed by 12% and HISS's by 11%) and by up to 1.3 in ZnO, though changes over 0.2 eV within a host all had the right sign. Ten widths in GaN were within 11% on average, but their order was unreliable.", "cross_sections": "Missed badly. 30 of 44 got a value. The 16 that release under three times their relaxation energy were off by a median factor of 10, and by up to 10⁵. The other 14 were off by a median factor of about 6,000, and by up to 10¹⁰ or more, nearly all too low, as were all 7 at attractive centres.", "barriers": "Missed. The cross-sections' own had a value for only 11, which missed by 0.02 eV on average, or as much as their size. Of the 16 classical barriers on the curves, 8 were under 0.1 eV, and the rest were 0.12 to 2.3 eV. So a high barrier or a small cross-section here doesn't show that the real capture is slow."}, "known_error": "A random sample, of 69 levels of 25 defects, was repeated in HSE06 in a cell about twice as large, at one k-point. In gaps over 2 eV the levels moved by 0.3% of the gap on average, the relaxation energies by 1.5% of their mean and the barriers by 5% of theirs. In narrower gaps those were 1.3%, 7% and 27%, the last mostly in a few cases. Cross-sections typically moved under twofold, but at worst by over 10⁵ (in Ge). By the later, fuller set of those repeats, about one in nine distances between the minima, and one in seven Huang–Rhys factors, moved by 10% or more. Searching 26 crossings in all coordinates changed their barriers by about 20% of their mean, and lowered 5 by over 0.1 eV. In a small cell, VASP's HSE06 repeated 172 sums of the two relaxation energies to 0.3% of their mean in the wider gaps, and to 0.5% in the narrower. In one more it ended in another electronic state, and was 55% higher. A barrier that rests on an extended curve is rough. Searching 61 defects again, with three times the random moves, found a lower state at 7 of their 183 stable charges (4%).", "definitions": "Q is the mass-weighted distance along the straight line from the higher charge's minimum (x = 0) to the lower's (x = 1). A charge's relaxation energy is its energy at the other's structure above its own minimum. Its phonon energy is from the cell's curvature along Q about that minimum, and its Huang–Rhys factor counts the phonons in its relaxation. A barrier on the curves is the least classical energy at which the two states meet, with the carrier at its band's edge. Tunnelling or a crossing off the line can make a real activation energy far lower, and a repulsive centre's field adds to it. Marcus's is (released − λ)²/4λ, for the mean relaxation energy λ, where the two are within twofold. A capture is inverted if it releases more than the final charge's relaxation energy. Light's energies are vertical ones, between the level and that band's edge. They're given where they lie in the gap and both charges keep the carrier on the defect, and don't show that it glows. A width is at half height, for a Gaussian. It takes one vibration along the line for all those in the cell, and so is narrower than they would give wherever soft and stiff ones both take part. A cross-section is for direct capture by many phonons alone, into one final structure, and is the coefficient over √(3kT/m), with the density-of-states mass. It leaves out capture through excited or hydrogen-like states, other vibrations, Auger capture and light, so a real one can be far larger. The carrier is taken to be in its band, though many oxides trap holes by themselves. A host's atom between the sites, with an empty site beside it, has sometimes just swung aside by about 1 Å, with its bonds whole. A small v is a vacancy.", "notes_with_values_in_HSE06_unless_they_name_another_method": ["Some of these results are doubtful; see the notes after them."], "band_gap_eV": {"HSE06": 8.11, "DD-r²SCAN": 10.15, "HISS": 9.45, "r²SCAN": 7.15}, "level_above_valence_band_eV": {"HSE06": 5.85, "DD-r²SCAN": 6.98, "HISS": 6.55, "r²SCAN": 5.05}, "distance_between_the_minima_u½Å": {"HSE06": 1.47, "DD-r²SCAN": 1.48, "HISS": 1.5, "r²SCAN": 1.44}, "longest_move_of_an_atom_Å": {"HSE06": 0.1, "DD-r²SCAN": 0.1, "HISS": 0.1, "r²SCAN": 0.1}, "part_of_each_relaxation_energy_from_ions_beyond_the_cell_eV": 0.39, "states": [{"charge": 1, "net_spin_μB": 1, "structure_in_HSE06": "One Hf lies on a 6-fold site of Al, with 6 O at 2.01 to 2.14 Å. One Zr lies on a 6-fold site of Al, with 6 O at 2.02 to 2.18 Å. Those two atoms are 2.76 Å apart.", "relaxation_energy_eV": {"HSE06": 1.06, "DD-r²SCAN": 1.11, "HISS": 1.11, "r²SCAN": 1.03}, "phonon_energy_meV": {"HSE06": 50, "DD-r²SCAN": 51, "HISS": 50, "r²SCAN": 50}, "Huang_Rhys_factor": {"HSE06": 17.0, "DD-r²SCAN": 18.0, "HISS": 18.0, "r²SCAN": 16.0}}, {"charge": 0, "net_spin_μB": 0, "structure_in_HSE06": "One Hf lies on a 6-fold site of Al, with 6 O at 2.06 to 2.14 Å and 1 Zr at 2.59 Å. One Zr lies on a 6-fold site of Al, with 6 O at 2.07 to 2.18 Å and 1 Hf at 2.59 Å. Those two atoms are 2.59 Å apart.", "relaxation_energy_eV": {"HSE06": 1.1, "DD-r²SCAN": 1.16, "HISS": 1.17, "r²SCAN": 1.07}, "phonon_energy_meV": {"HSE06": 54, "DD-r²SCAN": 56, "HISS": 55, "r²SCAN": 54}, "Huang_Rhys_factor": {"HSE06": 17.0, "DD-r²SCAN": 17.0, "HISS": 18.0, "r²SCAN": 16.0}}], "electron_capture": {"reaction": "Hf_Al–Zr_Al(+1) + e⁻ → Hf_Al–Zr_Al(0)", "centre": "attractive", "energy_released_eV": {"HSE06": 2.27, "DD-r²SCAN": 3.17, "HISS": 2.9, "r²SCAN": 2.1}, "Marcus's_barrier_eV": {"HSE06": 0.32, "DD-r²SCAN": 0.91, "HISS": 0.67, "r²SCAN": 0.26}, "emitted_light_eV": {"HSE06": 1.16, "DD-r²SCAN": 2.0, "HISS": 1.73, "r²SCAN": 1.03}, "its_width_at_0_K_eV": {"HSE06": 0.66, "DD-r²SCAN": 0.68, "HISS": 0.68, "r²SCAN": 0.65}, "absorbed_light_that_frees_the_carrier_eV": {"HSE06": 3.33, "DD-r²SCAN": 4.27, "HISS": 4.01, "r²SCAN": 3.13}, "doubts_on_the_cross_section": "An attractive centre often captures much faster through its hydrogen-like states.", "direct_multiphonon_cross_section_at_300_K_cm²": {"HSE06": 2.2e-16, "DD-r²SCAN": 5e-20, "HISS": 1.3e-18, "r²SCAN": 5.9e-16}, "its_range_among_the_hybrids_in_decades": 3.6, "in_HSE06": {"coupling_eV_per_u½Å": 0.046, "coupling_taken_at": "Hf_Al–Zr_Al(0)", "Sommerfeld_factor_at_300_K": 10.0, "coefficient_at_300_K_cm³_per_s": 4.2e-09, "cross_section_cm²": {"150 K": 2.5e-16, "450 K": 3.2e-16}, "its_activation_energy_near_300_K_eV": 0.01}}, "hole_capture": {"reaction": "Hf_Al–Zr_Al(0) + h⁺ → Hf_Al–Zr_Al(+1)", "centre": "neutral", "energy_released_eV": {"HSE06": 5.85, "DD-r²SCAN": 6.98, "HISS": 6.55, "r²SCAN": 5.05}, "barrier_on_the_curves_eV": {"HSE06": "over 2.5", "DD-r²SCAN": "over 2.5", "HISS": "over 2.5", "r²SCAN": "over 2.5"}, "Marcus's_barrier_eV": {"HSE06": "over 2.5", "DD-r²SCAN": "over 2.5", "HISS": "over 2.5", "r²SCAN": "over 2.5"}, "emitted_light_eV": {"HSE06": 4.79, "DD-r²SCAN": 5.88, "HISS": 5.44, "r²SCAN": 4.02}, "its_width_at_0_K_eV": {"HSE06": 0.65, "DD-r²SCAN": 0.66, "HISS": 0.66, "r²SCAN": 0.64}, "absorbed_light_that_frees_the_carrier_eV": {"HSE06": 6.95, "DD-r²SCAN": 8.15, "HISS": 7.72, "r²SCAN": 6.12}, "doubts_on_the_cross_section": "In HSE06 the capture releases over three times its relaxation energy, where one vibration gives far too little, and other routes usually take over.", "direct_multiphonon_cross_section_at_300_K_cm²": {"HSE06": "under 1e-24", "DD-r²SCAN": "under 1e-24", "HISS": "under 1e-24", "r²SCAN": "under 1e-24"}, "in_HSE06": {"coupling_eV_per_u½Å": 0.0009, "coupling_taken_at": "Hf_Al–Zr_Al(+1)", "Sommerfeld_factor_at_300_K": 1.0}}, "agreement_between_methods": {"the_level_lies": {"in the gap's upper half": "HSE06, DD-r²SCAN, HISS and r²SCAN"}, "the_lower_barrier_on_the_curves_is": {"the electron's": "HSE06, DD-r²SCAN, HISS and r²SCAN"}, "the_electron's_capture_is": {"inverted": "HSE06, DD-r²SCAN, HISS and r²SCAN"}, "the_hole's_capture_is": {"inverted": "HSE06, DD-r²SCAN, HISS and r²SCAN"}, "range_of_λ_among_the_hybrids_as_percent_of_its_mean": 5}, "atoms_in_HSE06": {"orbital_that_takes_the_carrier": "By Löwdin's projections at x = 0.5 and one k-point, which can make like atoms differ, it has 48% on Zr1 (mostly d) and 35% on Hf1 (mostly d), and 0% on the half of the atoms that is furthest from the defect.", "bonds_and_near_distances_that_change_most_Å_from_+1_to_0": ["Hf1–Zr1 2.76 → 2.60", "O6–Zr1 2.019 → 2.075", "O4–Zr1 2.019 → 2.074", "O5–Zr1 2.019 → 2.074", "O1–Hf1 2.005 → 2.056", "O3–Hf1 2.005 → 2.056", "O2–Hf1 2.005 → 2.056"], "columns": "atom | place at x = 0, in Å from the defect's middle | move to x = 1, in Å | moments at x = 0 and 1, in μB | Bader charges likewise", "nearest_atoms": ["Hf1 | 0.00 0.00 1.38 | 0.00 0.00 -0.07 | 0.26 0.00 | 2.54 2.24", "Zr1 | 0.00 0.00 -1.38 | 0.00 0.00 0.10 | 0.44 0.00 | 2.36 2.06", "O1 | -0.80 1.63 2.23 | 0.00 0.03 -0.01 | 0.01 0.00 | -1.61 -1.64", "O2 | 1.81 -0.12 2.23 | 0.03 -0.01 -0.01 | 0.01 0.00 | -1.61 -1.64", "O3 | -1.01 -1.51 2.23 | -0.03 -0.02 -0.01 | 0.01 0.00 | -1.61 -1.64", "O4 | -0.82 -1.66 -2.18 | 0.00 -0.02 0.00 | 0.02 0.00 | -1.62 -1.65", "O5 | 1.85 0.12 -2.18 | 0.02 0.01 0.00 | 0.02 0.00 | -1.62 -1.65", "O6 | -1.03 1.54 -2.18 | -0.02 0.01 0.00 | 0.02 0.00 | -1.62 -1.65", "O7 | 0.83 -1.44 0.03 | 0.03 -0.06 0.01 | 0.04 0.00 | -1.58 -1.59", "O8 | -1.66 0.00 0.03 | -0.07 0.00 0.01 | 0.04 0.00 | -1.58 -1.59", "O9 | 0.83 1.44 0.03 | 0.04 0.06 0.01 | 0.04 0.00 | -1.58 -1.59"]}, "curves_in_HSE06": {"columns": "x | Q in u½Å | the cell's energy in eV above its own minimum, of Hf_Al–Zr_Al(+1) | of Hf_Al–Zr_Al(0). Brackets mark a point that the curve leaves out, as one charge's electrons are changing their state there or before it, and a dash one that wasn't obtained.", "points": ["-2.13 | -3.12 | 2.578 | (5.215)", "-1.53 | -2.25 | 1.386 | (3.885)", "-0.99 | -1.45 | 0.590 | 2.590", "-0.47 | -0.68 | 0.135 | 1.475", "0.00 | 0.00 | 0.000 | 0.710", "0.25 | 0.37 | 0.040 | 0.406", "0.50 | 0.73 | 0.163 | 0.184", "0.75 | 1.10 | 0.370 | 0.047", "1.00 | 1.47 | 0.665 | 0.000", "1.44 | 2.11 | 1.396 | 0.148", "1.87 | 2.75 | 2.418 | 0.611", "2.31 | 3.39 | 3.736 | 1.411", "2.76 | 4.05 | 5.414 | 2.612"]}, "host_crystal": {"primitive_cell_Å": ["-4.7596 0.0000 0.0000", "2.3798 -4.1219 0.0000", "-2.3798 1.3740 4.3321"], "supercell_matrix": [[-2, -3, -1], [0, 2, -1], [3, 0, -1]], "nearest_image_Å": 12.7, "means_over_directions_in_r²SCAN": {"optical_permittivity": 3.1, "static_permittivity": 10.1, "mean_longitudinal_optical_phonon_meV": 108}, "masses_of_one_band_and_valley_in_HSE06": {"electron": {"density_of_states": 0.38, "harmonic_mean": 0.38}, "hole": {"density_of_states": 2.1, "harmonic_mean": 0.9}}}, "notes_on_the_results": {"notes_with_values_in_HSE06_unless_they_name_another_method": ["This Hf_Al–Zr_Al(0) lies 0.03 eV above the lowest that was found at that charge. The level between the two charges' lowest states is at 5.82 eV from the valence band's edge."]}, "run_times": ["HSE06 relaxation and search for lower electronic states in our DFT code, 3 runs (190 atoms): 28 to 35 s each on one H100.", "HSE06 in our DFT code: both charges' relaxations, the points of both curves, and the searches for lower electronic states (190 atoms): 252 s on one H100.", "HSE06 relaxation of the perfect supercell, and band edges in the primitive cell, in our DFT code (190 atoms): 22 s on one H200.", "HSE06 electron–phonon couplings with the band edges in our DFT code (190 atoms): 119 s on one H100.", "DD-r²SCAN in our DFT code: both charges' relaxations, the points of both curves, and the searches for lower electronic states (190 atoms): 322 s on one H100.", "DD-r²SCAN relaxation of the perfect supercell, and band edges in the primitive cell, in our DFT code (190 atoms): 14 s on one H200.", "HISS in our DFT code: both charges' relaxations, the points of both curves, and the searches for lower electronic states (190 atoms): 322 s on one H100.", "HISS relaxation of the perfect supercell, and band edges in the primitive cell, in our DFT code (190 atoms): 28 s on one H200.", "r²SCAN in our DFT code: both charges' relaxations, the points of both curves, and the searches for lower electronic states (190 atoms): 923 s on 32 vCPUs (AMD EPYC 9755).", "r²SCAN relaxation of the perfect supercell, and band edges in the primitive cell, in our DFT code (190 atoms): 12 s on 32 vCPUs (AMD EPYC)."]}